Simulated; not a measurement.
{"formula": "K2LiBP2O8", "space_group": "P2_1/c", "property": "orbital make-up of the electronic states", "method": {"name": "r²SCAN, with Löwdin's projections of the states", "program": "our DFT code", "known_error": "In our tests on 61 crystals, our DFT code and VASP agreed within 0.05 eV on a centre and 1 point on a share nine times in ten, but another choice of orbitals often changes a share by 10 to 60% of itself, and typically moves a centre by 0.1 eV, or by 0.3 for an early metal's d and 0.7 for a metal's p."}, "notes": ["Our DFT code projects the states on free atoms' orbitals, made orthogonal by Löwdin's method, and our own script averages over energy, so counts and shares are approximate.", "A shell's centre is the mean energy of the middle 80% of its filled states, over all its element's atoms, and its marks are the means around their 10% and 90% points. Its count includes its share of the bonds, so a formally empty shell has one too.", "What a shell has below the lowest energy that is counted, as in the 2s bands of N, O and F, is left out, so its count can be short.", "Energies are from the valence-band top, and states are counted down to −12 eV, or −17 for K 3p. A shell may have gaps between its marks, so its centre is a mean and needn't be a level. Weight in a distant band can pull a mark far out, and the centre too.", "The shares of the highest filled and the lowest empty state are means over any states that are degenerate with them. Those within 0.3 eV can differ, since a flatter band nearby can outweigh that state.", "The remaining notes are on the crystal's structure and ground state.", "The gap in r²SCAN is typically 20 to 30% too narrow, by our tests."], "caution": "Some of these results are doubtful; see the notes after them.", "structure": {"cell": {"a": 8.344, "b": 8.8, "c": 12.331, "beta": 127.24}, "sites": [["K", "4e", 0.062, 0.2231, 0.0879], ["K", "4e", 0.2745, 0.7245, 0.3213], ["Li", "4e", 0.1912, 0.0834, 0.8811], ["B", "4e", 0.4656, 0.5864, 0.1249], ["P", "4e", 0.2074, 0.077, 0.3914], ["P", "4e", 0.4714, 0.6057, 0.6713], ["O", "4e", 0.0647, 0.0069, 0.2525], ["O", "4e", 0.1275, 0.2177, 0.4135], ["O", "4e", 0.2618, 0.5499, 0], ["O", "4e", 0.2956, 0.5569, 0.53], ["O", "4e", 0.3234, 0.0714, 0.7904], ["O", "4e", 0.41, 0.1259, 0.4187], ["O", "4e", 0.4459, 0.5404, 0.7794], ["O", "4e", 0.4498, 0.7187, 0.1905]], "relaxed_in": "r²SCAN", "starting_structure": "a calculated one from the Materials Project"}, "values": {"filled_shells": {"K 3p": {"electrons_per_atom": 6.0, "centre_eV": -11.04, "lower_mark_eV": -11.2, "upper_mark_eV": -10.9}, "B 2p": {"electrons_per_atom": 1.1, "centre_eV": -6.75, "lower_mark_eV": -8.9, "upper_mark_eV": -3.3}, "P 3p": {"electrons_per_atom": 1.1, "centre_eV": -4.98, "lower_mark_eV": -8.4, "upper_mark_eV": -2.2}, "O 2p": {"electrons_per_atom": 5.1, "centre_eV": -2.61, "lower_mark_eV": -7.0, "upper_mark_eV": -0.3}}, "shares_within_0.3_eV_of_the_valence_band_top_percent": {"O 2p": 98, "the rest": 2}, "shares_within_0.3_eV_of_the_conduction_band_bottom_percent": {"O 2p": 2, "P 3p": 1, "the rest": 97}, "shares_of_the_highest_filled_state_percent": {"O 2p": 98, "the rest": 1}, "shares_of_the_lowest_empty_state_percent": {"O 2p": 1, "P 3p": 1, "the rest": 99}}, "ground_state": {"method": "r²SCAN", "program": "our DFT code", "energy_above_hull_meV_per_atom": 0, "magnetic_order": "none"}, "notes_on_the_results": {"notes": ["The highest energy at which K 3p holds most of the states is −10.91 eV, and the next band begins 0.45 eV above that.", "The rest of the states lies in shells that aren't named, such as most elements' outer s, or in no orbital, as between the atoms. At the conduction-band bottom it is so large that the named shells are a poor description. Most metals' empty p shells aren't projected on, so their neighbours' counts and shares take in part of that weight."]}, "run_times": {"this_property": ["Our DFT code, r²SCAN single point with density of states (56 atoms, 3×3×3 k-mesh, 294-point k-mesh for the density of states): 2.3 min on 16 vCPUs (AMD EPYC)."]}}